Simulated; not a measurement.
{"fragment": "Ta(CH3NCH2)", "formula": "TaC2H5N", "face": "ε-TaN(10-11)", "about": "Part of a network of reactions for the thermal atomic layer deposition of TaN on itself. The slab was cut from the crystal at rev-vdW-DF2's lattice (a = 5.210, c = 2.913 Å), and is 9.2 Å thick, with its lowest 58% of atoms held and N outermost. In rev-vdW-DF2 it had the lowest surface energy of 12 endings with the film's own formula, of 4 low-index faces that aren't polar, each in its smallest cell. In rev-vdW-DF2's tests of this slab with Cl, CO and an adatom, a finer k-mesh than the energies' moved an energy of adsorption by up to 0.02 eV (0.7%), a wider cell (where the site was the same) by 0.006 eV (0.3%), and more held layers by 0.03 eV (1.1%), where the percentages are of those energies' mean size. Vibrations are taken on a rigid slab, so by the reduced mass the stretch of a bond to one of its N, other than H's, can be a quarter or more too low. The film is taken to be this form of the crystal, though it may grow in another, or be amorphous.", "method": "Plane-wave PAW DFT. rev-vdW-DF2 made the structures and vibrations, from starts that learned potentials proposed, and r²SCAN+rVV10, optB88-vdW and RPBE are single points on those structures. optB88-vdW is close kin to rev-vdW-DF2, so their agreement shows little, and RPBE has no dispersion, so it binds large fragments too weakly. A star marks what is adsorbed. Each fragment is alone in its cell on a clean face, where a film that grows is crowded and rough. Energies are electronic, with no zero-point energy unless they say so. The slab is Ta48N48, with its lowest 56 atoms held, in a cell of 1.12 nm² by 27.5 Å, with a dipole correction. Its k-mesh is 2×2 shifted for structures and 3×3 shifted for energies, which are extrapolated from a Gaussian smearing of 0.2 eV. Each energy had a search for lower electronic states. rev-vdW-DF2's also tested for a magnet, and the other methods have spin only where it found one. Free molecules and solids were relaxed in rev-vdW-DF2 too, in cells and meshes of their own, and each method has one cutoff for them and the slab. Atoms count as bonded within 1.22 times the sum of their covalent radii plus 0.1 Å, and hollows of different stacking aren't told apart. Wavenumbers are with the slab held still, so by the reduced mass the stretch of a bond to one of its atoms is too low, by up to about half where that atom is much the lighter.", "search": "The learned potential PET-MAD relaxed 112 starts, which were made by docking it at random sites. It then tried 64 changes to the lowest. Another learned potential relaxed 144 more starts. DFT relaxed 4 of the proposed structures.", "known_errors": ["Against 9 binding energies of H, O and small molecules on Ru, Rh and Ir, derived from measurements, the mean absolute error was 0.33 eV (29% of the mean size) in rev-vdW-DF2, 0.49 (43%) in r²SCAN+rVV10, 0.33 (29%) in optB88-vdW and 0.29 (25%) in RPBE. In rev-vdW-DF2, all of them were too strong. RPBE's error is mostly that of NH₃ and two alkanes, which it binds too weakly or not at all. In rev-vdW-DF2, 7 differences between them of over 0.2 eV (0.61 on average) were 25% off, and 100% had the right sign. So rev-vdW-DF2 missed our pass mark (0.2 eV and 25%, with differences under 50% off and 85% right in sign). Trends between faces are barely tested. No measured case had a halogen, a precursor or a large ligand, or was on Mo or a compound.", "In all 26 whole reactions that were checked against tabulated enthalpies (of metal halides, carbonyls and RuO₄), all four methods put the way from the gaseous precursor to the film too far uphill, by a mean 1.6 to 1.9 eV a molecule (47% to 57% of the mean size). Their spread doesn't show this error, and how it's shared among the steps is unknown.", "A random 75 early fragments were searched again, about three times as hard and from another seed. In rev-vdW-DF2 that found a state over 0.1 eV lower (3% of a mean formation energy) in 6 of them, by at most 0.8 eV. The larger ones among them had had about 50 to 65 starts on PET-MAD, where later ones have 112."], "first_starts_that_became_something_else_on_PET-MAD": {"TaH(CH3NCH)*": 2, "Ta* + CH3NCH2*": 1}, "formation_energy_eV": {"reaction": "Ta(solid) + 2 CH4(g) + NH3(g) → Ta(CH3NCH2)* + 3 H2(g)", "rev-vdW-DF2": 1.14, "r²SCAN+rVV10": 1.34, "optB88-vdW": 1.05, "RPBE": 2.13, "range": "1.08 eV, 76% of their mean size (0.29 eV without RPBE)", "signs": "agree"}, "in_rev-vdW-DF2": {"bonded": "Ta to 2 N and 4 Ta; C to 1 Ta", "bonds_to_the_slab_Å": {"Ta1–N(s)": [1.99, 2.07], "Ta1–Ta(s)": [2.86, 2.87, 3.01, 3.46], "C2–Ta(s)": [2.35]}, "own_bonds_Å": {"Ta1–C2": 2.31, "C2–H3": 1.12, "C2–H4": 1.1, "Ta1–N5": 1.95, "C2–N5": 1.45, "N5–C6": 1.44, "C6–H7": 1.1, "C6–H8": 1.1, "C6–H9": 1.1}, "bader_charge_e": 0.62, "bader_charges_e": {"Ta1": 1.52, "C2": -0.16, "H3": -0.01, "H4": 0.02, "N5": -1.17, "C6": 0.38, "H7": 0.01, "H8": 0.01, "H9": 0.01}, "work_function_eV": {"clean": 4.28, "with_it": 3.78}, "d_band_centre_of_the_bonded_atoms_when_clean_eV": 0.95, "largest_move_of_a_slab_atom_Å": 0.18, "wavenumbers_cm-1": "41 89 121 165 172 177 198 296 310 452 529 640 875 1041 1071 1128 1157 1218 1376 1403 1430 1445 2711 2895 2929 2941 3010", "poses_and_their_eV_above_it_on_the_structures_mesh": [["Ta to 2 N and 4 Ta; C to 1 Ta", 0.0], ["Ta to 2 N and 4 Ta; C to 1 Ta; N to 1 Ta", 0.15], ["Ta to 2 N and 4 Ta; C to 2 Ta; N to 1 Ta", 0.23], ["Ta to 2 N and 4 Ta; N to 1 Ta", 0.28]], "structure_Å": "Ta1 0.00 0.00 0.99; C2 2.11 0.32 1.87; H3 2.93 -0.46 1.80; H4 2.55 1.28 2.21; N5 0.98 -0.12 2.67; C6 1.17 -0.36 4.08; H7 0.22 -0.62 4.55; H8 1.57 0.55 4.58; H9 1.89 -1.18 4.25; Ta(s) -1.72 0.30 -1.28; Ta(s) 0.24 2.91 -0.87; Ta(s) 0.30 -2.36 -0.85; N(s) 0.36 0.87 -0.85; Ta(s) 2.46 0.19 -0.45; N(s) -1.26 -1.30 0.17"}, "run_times": ["a search for a fragment's poses with the learned potential PET-MAD (105 atoms): 450 s on 16 vCPUs (AMD EPYC).", "relaxations with a learned potential, and not DFT (105 atoms): 17 s on one shared H100.", "rev-vdW-DF2 relaxation of a slab, 5 runs (96 to 105 atoms): 72 to 1,175 s each on 16 vCPUs (AMD EPYC, Intel Xeon).", "rev-vdW-DF2 single point on a slab, with a search for lower electronic states, 2 runs (96 atoms): 88 to 674 s each on 16 vCPUs (AMD EPYC, Intel Xeon).", "r²SCAN+rVV10 single point on a slab, with a search for lower electronic states, 2 runs (96 to 105 atoms): 258 to 280 s each on 16 vCPUs (AMD EPYC).", "optB88-vdW single point on a slab, with a search for lower electronic states, 2 runs (96 to 105 atoms): 106 to 127 s each on 16 vCPUs (AMD EPYC, Intel Xeon).", "RPBE single point on a slab, with a search for lower electronic states, 2 runs (96 to 105 atoms): 103 to 228 s each on 16 vCPUs (Intel Xeon).", "a run of the DFT code that needed more memory (105 atoms): 576 s on 16 vCPUs (AMD EPYC).", "rev-vdW-DF2 single point on a slab, with a search for lower electronic states (105 atoms): 355 s on 32 vCPUs (AMD EPYC).", "rev-vdW-DF2 force constants of an adsorbate by finite differences in the DFT code, 2 runs (105 atoms): 732 to 2,542 s each on 16 vCPUs (AMD EPYC, Intel Xeon)."]}